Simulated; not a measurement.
{"formula": "BiO(NO3)", "space_group": "Aem2", "property": "refractive index and optical absorption", "method": {"name": "r²SCAN with spin–orbit coupling, by independent particles, with the shift that would give HSE06's gap without the coupling, and without excitons, local fields or phonons", "program": "dft", "known_error": "In our tests it missed 15 measured gaps of compounds of Tl, Pb or Bi by 0.4 eV on average, mostly too low, and eight refractive indices were 4% too high."}, "notes": ["Each transition is smeared by 0.1 eV, which limits how well an onset is placed.", "Local fields would lower the index and the absorption most for light polarised perpendicular to its layers. In our tests on four layered semiconductors, that index less the one within the layers was 0.2 to 0.6 too high, so a large birefringence may be half the real one, and a small one many times too small or of the wrong sign.", "The remaining notes are on the crystal's structure and ground state.", "Without spin–orbit coupling, a wide gap in r²SCAN+rVV10 of an oxide of Bi is typically within about 10% of the measured edge of absorption.", "With spin–orbit coupling a gap in r²SCAN+rVV10 is usually too narrow, so it needn't be nearer the real one than the gap without."], "caution": "The crystal's structure or ground state is in some doubt; see the notes after the results.", "structure": {"cell": {"a": 9.434, "b": 5.762, "c": 5.763}, "sites": [["Bi", "4c", 0.1285, 0.25, 0], ["N", "4c", 0.3586, 0.25, 0.3599], ["O", "4a", 0, 0, 0.2079], ["O", "4c", 0.4629, 0.25, 0.4771], ["O", "8d", 0.2975, 0.0626, 0.2906]], "relaxed_in": "r²SCAN+rVV10", "starting_structure": "a calculated one, made by putting other elements into a structure from the Materials Project or the Crystallography Open Database and relaxing it with the learned potential PET-OMat"}, "values": {"refractive_index_at_long_wavelengths": 2.08, "electronic_permittivity": 4.34, "refractive_index_at_589_nm": 2.16, "refractive_index_at_589_nm_by_polarisation": {"along a": 2.15, "along b": 2.24, "along c": 2.08}, "birefringence_at_long_wavelengths": 0.142, "birefringence_at_589_nm": 0.162, "abbe_number": 20, "onset_of_direct_absorption_at_1_per_μm_eV": 4.1, "onset_above_band_gap_eV": 0.29, "onset_of_direct_absorption_at_10_per_μm_eV": 4.39, "direct_absorption_at_589_nm_per_μm": 0, "efficiency_of_an_ideal_solar_cell_0.5_μm_thick_by_direct_absorption_percent": 0.0}, "ground_state": {"method": "r²SCAN+rVV10", "program": "dft", "energy_above_hull_meV_per_atom": 43, "magnetic_order": "none"}, "notes_on_the_results": {"notes": ["Every transition is moved up by 0.99 eV, which without the coupling would make the least direct gap 4.41 eV, as in HSE06. The coupling narrows r²SCAN's least direct gap by 0.31 eV, to 3.11 eV, which the shift makes 4.10 eV. It narrows r²SCAN's band gap by 0.49 eV, and the same change turns the 4.30 eV in HSE06 into 3.81 eV.", "Some polarisation reaches 1 per μm at 4.10 eV, and at 4.21 eV all of them do, a spread of 0.11 eV. By axis, it is first reached at 4.10 eV along a, 4.10 eV along b and 4.21 eV along c.", "Up to 11 eV, the mean ε₂, smoothed, has peaks of 6.8 at 6.3 eV and 4.3 at 8.7 eV.", "Without the coupling, by the same functional and shift, absorption would reach 1 per μm at 4.41 eV, which is 0.11 eV above its band gap of 4.30 eV; the spread between polarisations would be 0.40 eV; the index at 589 nm would be 2.10; the Abbe number would be 24.0; a film's efficiency would be 0.0%.", "HSE06's own gap with the coupling is 3.68 eV, where this spectrum takes 3.81.", "The remaining notes are on the crystal's structure and ground state.", "The crystal lies 43 meV per atom above another structure of this formula, one built by analogy with a form of YNO₄, in space group Pcca."]}, "run_times": {"this_property": ["r²SCAN single point, 2 runs (12 atoms): 11 s (64 k-points) and 21 s (256 k-points) on 4 vCPUs (AMD EPYC).", "r²SCAN single point with band energies, 3 runs (12 atoms, 64 k-points): from 12 s (bands at 20 k-points) to 23 s (bands at 80 k-points) on 4 vCPUs (AMD EPYC), summing to 48 s.", "HSE06 single point with band energies (12 atoms, 36 k-points, bands at 7 k-points): 20 s on 16 vCPUs (AMD EPYC).", "r²SCAN+SOC single point with band energies (12 atoms, 64 k-points, with a search for the band edges over many further k-points): 15 s on 16 vCPUs (AMD EPYC).", "r²SCAN+SOC single point with independent-particle optics (12 atoms, 147 k-points, 9,408-point k-mesh for the optics, 70 empty bands): 19 min on 32 vCPUs (AMD EPYC).", "r²SCAN single point with independent-particle optics (12 atoms, 147 k-points, 9,408-point k-mesh for the optics, 35 empty bands): 5.3 min on 16 vCPUs (AMD EPYC).", "r²SCAN single point with independent-particle optics (12 atoms, 100 k-points, 35 empty bands): 2.4 min on 4 vCPUs (AMD EPYC).", "Together these used 12 vCPU-hours."]}}